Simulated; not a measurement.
{"material": "amorphous Si₆₀Al₃₂Zr₈ oxynitride with 51% N", "family": "silicate glasses and oxynitrides", "design": {"base": "Si", "second": "Al", "second_percent": 32, "third": "Zr", "third_percent": 8, "fourth": null, "fourth_percent": 0, "nitrogen": 51}, "nominal_atomic_percent": {"Al": 12.98, "N": 30.32, "O": 29.13, "Si": 24.33, "Zr": 3.24}, "method": "One cell of this glass, which learned potentials quenched from the melt and DFT then relaxed. One cell's values scatter about the glass's. Springs kept the hot anions from pairing. So fast a quench leaves more disorder than a real glass has, and the composition may really crystallise or unmix. VASP then calculated the cells in r²SCAN+rVV10 at one k-point, without spin. A cell counts as relaxed if no force is over 0.15 eV/Å. A learned potential proposes how the ions follow a strain or a field, and directions in which it slides are pinned. That can leave one cell's modulus a fifth too high. The moduli are Voigt's averages, an upper bound. Neighbours are counted within 1.32 times the cation's usual distance to its three nearest anions, and their means are over the cations. The mean bond length averages each kind of bond's median. The formation energy is from the elements' crystals and molecules, whose runs had their own cutoff and k-meshes, with no correction. The electrons' responses are plain r²SCAN's. The spectrum is of independent electrons on a finer mesh, with the empty bands raised by HSE06's shift. Tauc's line is fitted where α is 30,000 to 200,000 per cm, and no gap is given where it ends well below the cells' lowest transitions. The index is at 633 nm, from ε∞ in a finite field, with that spectrum's dispersion.", "check_against_measurements": {"summary": "Against measurements on dense films and bulk glasses of oxides and oxynitrides, this method's mean error, and its root-mean-square error in a change, were: density 1% low and 5% (45 cases); Young's modulus 18% low and 21% (29 cases); index 1% high and 3% (34 cases); dielectric constant κ 3% low and 37% (76 cases); Tauc gap 13% low and 23% (31 cases, and 1 with no value). Over amorphous materials of all sorts, they were 1% high and 2% for 50 bond lengths, and 1% high and 13% for 53 coordination numbers. No formation energy or thermal conductivity was compared.", "properties": {"density": {"bar": "met", "least_change_taken_as_resolved": "12%"}, "Young's modulus": {"bar": "missed, with an error in a change of 21% (23% among films), against a bar of 11% and 64% for predicting no change", "least_change_taken_as_resolved": "26%"}, "refractive index": {"bar": "missed, with an error in a change of 4.1% among films, against a bar of 3.5% and 19% for predicting no change", "least_change_taken_as_resolved": "7%"}, "dielectric constant κ": {"bar": "missed, with an error in a change of 37% (45% among films), against a bar of 15% and 90% for predicting no change", "least_change_taken_as_resolved": "45%"}, "Tauc gap": {"bar": "missed, with an error in a change of 23%, against a bar of 9% and 39% for predicting no change", "least_change_taken_as_resolved": "26%"}, "mean bond length": {"bar": "missed, with an error in a change of 2.7% among films, against a bar of 2% and 22% for predicting no change", "least_change_taken_as_resolved": "4%"}, "mean coordination number": {"bar": "missed, with an error in a change of 13% (15% among films), against a bar of 10% and 69% for predicting no change", "least_change_taken_as_resolved": "17%"}}}, "atoms_in_the_cell": {"Al": 13, "N": 31, "O": 29, "Si": 25, "Zr": 3}, "density_g_per_cm3": 3.196, "youngs_modulus_gpa": 177.788, "mean_coordination": 4.317, "mean_bond_length_angstrom": 1.806, "formation_energy_ev_per_atom": -2.052, "bulk_modulus_gpa": 125.74, "shear_modulus_gpa": 70.308, "failures": [], "structure_from_the_learned_potential": {"cubic_cell_side_angstrom": 10.513, "positions_angstrom": {"Al": [[4.543, 1.537, 8.936], [7.115, 0.365, 3.944], [6.934, 2.38, 9.223], [0.231, 4.338, 2.021], [5.801, 0.029, 0.929], [5.362, 9.263, 5.102], [10.193, 1.636, 6.671], [7.238, 5.902, 6.063], [3.276, 7.831, 4.344], [6.749, 2.484, 2.245], [9.373, 7.496, 8.058], [7.181, 7.729, 0.578], [6.896, 7.657, 3.42]], "N": [[9.523, 9.01, 9.385], [0.032, 6.006, 1.157], [9.558, 3.813, 0.37], [7.669, 4.016, 8.974], [7.2, 9.923, 8.016], [5.01, 5.481, 2.767], [3.44, 2.399, 3.934], [6.557, 3.826, 0.938], [9.821, 5.806, 8.711], [2.171, 9.255, 7.033], [3.759, 3.676, 1.283], [5.511, 4.9, 5.718], [5.857, 1.986, 7.684], [0.079, 0.697, 0.476], [3.256, 6.83, 6.083], [3.514, 7.811, 8.872], [7.323, 6.108, 4.263], [4.624, 6.129, 0.403], [3.248, 3.986, 6.626], [3.5, 0.12, 8.781], [1.689, 4.484, 3.332], [8.352, 1.281, 9.677], [1.558, 4.486, 9.72], [3.123, 7.767, 2.434], [1.827, 9.094, 0.081], [6.113, 0.783, 2.512], [1.569, 2.741, 1.432], [8.564, 2.024, 1.901], [5.11, 8.684, 6.842], [10.166, 7.871, 6.417], [2.319, 0.076, 2.341]], "O": [[10.128, 3.254, 7.76], [3.211, 2.696, 9.299], [7.737, 6.139, 0.154], [6.133, 0.599, 5.525], [5.901, 7.92, 1.831], [6.283, 3.375, 3.803], [6.091, 7.711, 9.314], [1.388, 8.137, 4.732], [0.435, 0.084, 5.658], [10.392, 8.743, 1.591], [0.488, 5.397, 5.54], [4.777, 5.661, 8.133], [3.257, 1.227, 6.342], [8.537, 1.286, 4.392], [7.208, 9.543, 0.207], [5.085, 7.72, 4.196], [10.083, 6.86, 3.61], [7.071, 9.172, 4.334], [0.778, 2.741, 5.576], [5.664, 1.387, 10.254], [1.167, 1.308, 7.815], [8.246, 7.667, 2.078], [8.475, 1.351, 6.863], [4.203, 9.516, 0.573], [0.386, 1.324, 3.223], [9.849, 3.666, 3.593], [3.618, 9.667, 4.637], [8.468, 4.813, 6.512], [7.562, 7.298, 7.28]], "Si": [[2.797, 3.369, 2.693], [6.058, 5.023, 4.045], [8.979, 4.441, 7.971], [1.135, 1.106, 1.731], [9.314, 1.941, 0.38], [0.689, 4.067, 4.618], [5.114, 4.688, 1.23], [0.806, 9.059, 6.064], [0.194, 6.931, 5.08], [4.122, 5.45, 6.594], [3.507, 8.112, 7.171], [6.956, 0.83, 6.996], [4.704, 6.714, 9.356], [9.845, 7.28, 2.054], [2.541, 3.433, 0.118], [6.435, 8.427, 7.815], [7.855, 4.553, 0.058], [0.042, 5.213, 10.137], [0.154, 9.461, 0.133], [3.233, 9.272, 9.687], [2.481, 0.345, 7.491], [4.555, 6.962, 1.996], [8.164, 10.125, 9.437], [2.75, 9.168, 1.574], [9.403, 2.036, 3.313]], "Zr": [[4.695, 2.773, 5.655], [2.342, 0.745, 4.395], [1.728, 3.418, 7.851]]}}, "structure_relaxed_by_dft": {"cubic_cell_side_angstrom": 10.495, "positions_angstrom": {"Al": [[4.534, 1.533, 8.918], [7.123, 0.353, 3.947], [6.917, 2.373, 9.21], [0.231, 4.337, 2.012], [5.785, 0.022, 0.934], [5.355, 9.244, 5.091], [10.172, 1.643, 6.66], [7.23, 5.885, 6.041], [3.258, 7.825, 4.34], [6.74, 2.47, 2.243], [9.35, 7.485, 8.049], [7.168, 7.721, 0.574], [6.896, 7.639, 3.412]], "N": [[9.502, 8.983, 9.386], [0.053, 6.014, 1.147], [9.552, 3.819, 0.373], [7.659, 4.003, 8.96], [7.191, 9.897, 8.005], [4.992, 5.458, 2.766], [3.434, 2.395, 3.925], [6.554, 3.819, 0.942], [9.801, 5.798, 8.687], [2.15, 9.234, 7.03], [3.761, 3.654, 1.263], [5.508, 4.894, 5.709], [5.844, 1.977, 7.668], [0.079, 0.696, 0.478], [3.24, 6.817, 6.063], [3.486, 7.785, 8.86], [7.323, 6.085, 4.24], [4.615, 6.119, 0.412], [3.242, 3.978, 6.589], [3.493, 0.113, 8.764], [1.693, 4.486, 3.325], [8.338, 1.281, 9.664], [1.564, 4.485, 9.685], [3.106, 7.754, 2.439], [1.823, 9.084, 0.085], [6.106, 0.772, 2.52], [1.562, 2.749, 1.415], [8.558, 2.02, 1.902], [5.095, 8.661, 6.831], [10.128, 7.869, 6.403], [2.325, 0.085, 2.34]], "O": [[10.112, 3.248, 7.749], [3.214, 2.698, 9.264], [7.723, 6.138, 0.143], [6.121, 0.58, 5.516], [5.895, 7.901, 1.832], [6.262, 3.354, 3.797], [6.068, 7.701, 9.304], [1.374, 8.133, 4.72], [0.43, 0.103, 5.655], [10.39, 8.744, 1.62], [0.497, 5.396, 5.546], [4.765, 5.646, 8.12], [3.241, 1.236, 6.334], [8.528, 1.297, 4.396], [7.185, 9.529, 0.206], [5.077, 7.702, 4.175], [10.059, 6.829, 3.607], [7.075, 9.145, 4.334], [0.779, 2.739, 5.569], [5.654, 1.378, 10.24], [1.152, 1.305, 7.813], [8.238, 7.66, 2.068], [8.462, 1.347, 6.858], [4.199, 9.494, 0.577], [0.395, 1.334, 3.22], [9.833, 3.673, 3.597], [3.609, 9.649, 4.648], [8.453, 4.789, 6.486], [7.543, 7.274, 7.269]], "Si": [[2.8, 3.372, 2.683], [6.054, 5.007, 4.032], [8.962, 4.434, 7.952], [1.143, 1.111, 1.722], [9.304, 1.942, 0.378], [0.7, 4.072, 4.614], [5.107, 4.674, 1.227], [0.789, 9.052, 6.053], [0.182, 6.924, 5.077], [4.116, 5.439, 6.578], [3.492, 8.092, 7.159], [6.945, 0.821, 6.987], [4.684, 6.698, 9.344], [9.839, 7.269, 2.053], [2.54, 3.433, 0.102], [6.417, 8.405, 7.801], [7.85, 4.548, 0.057], [0.057, 5.219, 10.11], [0.152, 9.448, 0.149], [3.226, 9.252, 9.67], [2.466, 0.343, 7.48], [4.541, 6.951, 2.012], [8.153, 10.11, 9.426], [2.741, 9.153, 1.58], [9.394, 2.045, 3.314]], "Zr": [[4.704, 2.769, 5.63], [2.333, 0.748, 4.389], [1.729, 3.41, 7.815]]}}, "run_times": ["melt and quench on the learned potential PET-MAD-S 1.6 (with VASP's single points, to correct its pressure), 6 runs (96 to 101 atoms): 6,443 to 6,773 s each on 4 vCPUs (AMD EPYC).", "r²SCAN+rVV10 relaxation in VASP, 6 runs (96 to 101 atoms): 178 to 308 s each on 16 vCPUs (AMD EPYC, Intel Xeon).", "r²SCAN response to a field in VASP, 4 runs (96 to 101 atoms): 464 to 1,075 s each on 16 vCPUs (AMD EPYC, Intel Xeon).", "r²SCAN+rVV10 force constants in VASP, 4 runs (96 to 101 atoms): 458 to 720 s each on 16 vCPUs (AMD EPYC, Intel Xeon).", "r²SCAN+rVV10 elastic constants in VASP, 6 runs (96 to 101 atoms): 455 to 1,204 s each on 16 vCPUs (AMD EPYC, Intel Xeon).", "HSE06 levels in VASP, 4 runs (96 to 101 atoms): 103 to 189 s each on 16 vCPUs (AMD EPYC, Intel Xeon).", "r²SCAN optical spectrum in VASP, 4 runs (96 to 101 atoms): 382 to 549 s each on 16 vCPUs (AMD EPYC, Intel Xeon)."]}